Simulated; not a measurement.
{"formula": "C7H10Al3FNO12P3", "space_group": "P-1", "property": "point defect", "of": {"defect": "Cl on F's site"}, "method": {"name": "r²SCAN+rVV10 supercell at one k-point, searched from several starting structures in PBEsol, corrected for its size, and set against HSE06's band edges", "program": "VASP 6.6.1, with our DFT code for the band edges and the permittivity, and pydefect 0.10.1 for the correction"}, "notes": ["Charges from +2 to −2 were calculated, in a supercell of 74 atoms whose images lie 9.1 Å apart. There, at one mean-value k-point, away from Γ, VASP relaxed 15 defect structures with PBEsol, and then, with r²SCAN+rVV10, the best at each charge that the defect held. A relaxation stops, often at its first step in the second functional, once it is predicted to gain under 4 meV more in the first or 8 meV in the second, and that gain is counted. One that runs out of steps may have up to 50 meV left. The size correction (after Kumagai and Oba) uses a static permittivity of 4.2 to 4.7 by axis.", "An electron that might trap itself beside it wasn't sought. Only the nearest neighbours are listed, so longer bonds may be left out.", "The remaining notes are on the crystal's structure and ground state.", "The gap in r²SCAN+rVV10 is typically 20 to 30% too narrow, by our tests."], "caution": "Some of these results are doubtful; see the notes after them.", "values": {"stable_charges": null, "transition_levels": null, "formation_energy_with_fermi_level_at_valence_band_top_eV": null, "formation_energy_with_fermi_level_in_mid_gap_eV": null}, "structure": {"cell": {"a": 9.127, "b": 9.265, "c": 9.326, "alpha": 77.93, "beta": 88.15, "gamma": 87.01}, "sites": [["N", "2i", 0.1557, 0.1174, 0.2872], ["H", "2i", 0.0147, 0.7273, 0.7645], ["H", "2i", 0.0354, 0.0973, 0.1074], ["H", "2i", 0.0495, 0.8417, 0.3757], ["H", "2i", 0.0679, 0.1418, 0.7755], ["H", "2i", 0.0656, 0.425, 0.4084], ["H", "2i", 0.095, 0.0186, 0.6566], ["H", "2i", 0.1834, 0.9656, 0.1517], ["H", "2i", 0.2819, 0.3293, 0.5671], ["H", "2i", 0.3294, 0.9665, 0.345], ["H", "2i", 0.4169, 0.0999, 0.5338], ["Al", "2i", 0.1645, 0.6328, 0.0703], ["Al", "2i", 0.3696, 0.6039, 0.6609], ["Al", "2i", 0.4375, 0.1312, 0.9062], ["C", "2i", 0.0111, 0.0802, 0.7083], ["C", "2i", 0.0818, 0.2433, 0.3018], ["C", "2i", 0.0924, 0.0235, 0.1965], ["C", "2i", 0.127, 0.3241, 0.3993], ["C", "2i", 0.248, 0.2721, 0.4848], ["C", "2i", 0.2761, 0.0675, 0.3658], ["C", "2i", 0.3238, 0.1431, 0.4667], ["P", "2i", 0.189, 0.3909, 0.8957], ["P", "2i", 0.3496, 0.8316, 0.8609], ["P", "2i", 0.3827, 0.6418, 0.321], ["O", "2i", 0.0231, 0.3726, 0.8946], ["O", "2i", 0.1951, 0.7818, 0.9244], ["O", "2i", 0.224, 0.4665, 0.0219], ["O", "2i", 0.2299, 0.4936, 0.7486], ["O", "2i", 0.2452, 0.6561, 0.2286], ["O", "2i", 0.2668, 0.2417, 0.9128], ["O", "2i", 0.3257, 0.6485, 0.4764], ["O", "2i", 0.3488, 0.9985, 0.8131], ["O", "2i", 0.3754, 0.7668, 0.7218], ["O", "2i", 0.46, 0.4904, 0.3219], ["O", "2i", 0.4623, 0.7653, 0.9767], ["O", "2i", 0.4871, 0.7647, 0.2691], ["F", "2i", 0.3957, 0.9993, 0.0807]], "relaxed_in": "r²SCAN+rVV10", "starting_structure": "a measured one from the Crystallography Open Database"}, "ground_state": {"method": "r²SCAN+rVV10", "program": "our DFT code", "energy_above_hull_meV_per_atom": 82, "magnetic_order": "none"}, "notes_on_the_results": {"notes": ["The band edges are HSE06's, by our DFT code, 5.2 eV apart. Aligned by the mean electrostatic potential, HSE06's valence-band top lies 0.84 eV below r²SCAN+rVV10's, and its conduction-band bottom 0.41 eV above r²SCAN+rVV10's, whose gap is 3.93 eV with the supercell's settings. Unless it is said below, a deep level stays put while those edges move, so its depth changes by that edge's shift.", "The defect's levels aren't settled, since at a charge of +2 the whole cell rearranged. Started from the same rearrangement, the perfect supercell gains nothing that matters in PBEsol, so the rearrangement is the defect's own, and reaches too far for this cell.", "The study goes on without counting those runs of the defect, so none of the numbers below is settled. That leaves no calculated state at a charge of +2, though one there may be stable. It may lie far lower, so any formation energy below may be far too high, and any charge beyond those that were calculated is a guess. As the Fermi level rises through the gap, the defect's charge goes from +1 to 0. (+1/0) lies 0.97 eV above the valence-band top and 4.22 eV below the conduction-band bottom.", "At a charge of 0, it has 1 H at 2.18 Å and 2 Al at 2.36 to 2.41 Å, where F had 2 Al at 1.87 Å and 1 H at 2.05 Å, and lies 0.5 Å off the site, and 5 H atoms have moved 0.6 to 0.7 Å off their sites. At a charge of +1, with one unpaired electron and 86% of the atoms' spin on one Cl and one O, it has 1 H at 2.16 Å, 1 O at 2.35 Å and 1 Al at 2.40 Å, where F had 2 Al at 1.87 Å, 1 H at 2.05 Å and 1 O at 2.55 Å (of which 1 Al is now 2.74 Å away), and lies 0.7 Å off the site, and 2 H atoms have moved 0.6 to 0.8 Å away from the defect's site.", "Formation energy, not settled: 1.51 eV with the Fermi level in mid-gap (0.54 eV at the valence-band top and 1.51 eV at the conduction-band bottom), with chemical potentials, counted from the elements at 0 K, of −1.92 eV for Cl and −3.81 eV for F, in equilibrium with elemental C, solid CH₄ from the Materials Project, solid AlPO₄ from the Materials Project, solid NH₄AlF₄ from the Materials Project, solid (NH₄)₃Al₂(PO₄)₃ from the Materials Project and solid NH₄Cl from the Materials Project. By these energies the crystal can't form from F₂, H₂, N₂ and O₂ at 1000 K and 1 bar (−1.09 eV for F, −0.71 eV for H, −1.03 eV for N and −1.10 eV for O), so, of the growths that its competing phases allow, the one that needs the least of those gases is taken, whether or not it is the best. These energies put the crystal 82 meV per atom above its competing phases of other formulas, so it is taken as level with them, which narrows the chemical potentials' range or fixes them.", "At a charge of +1 the defect can capture an electron from the conduction-band bottom, which frees 4.22 eV. Its luminescence isn't settled, since its levels aren't, so these numbers are only for information. The atoms then move, by 3.7 amu^½ Å in mass-weighted distance, and give 1.69 eV to phonons, so the emission peaks at 2.53 eV. Of that relaxation, 0.37 eV is the correction for the cell's size, mostly for the ions' polarisation beyond it. The motion and its forces are only those within the cell. By the forces that set off that motion, the phonons' mean energy is 67 meV, and so the Huang–Rhys factor is 25. That makes the band 0.79 eV wide at half its height in the cold, and 0.85 eV at 300 K. The two states' parabolas cross 0.95 eV up, which is the classical barrier to capture without light. Any error in HSE06's gap passes into these energies.", "At a charge of +2 at least one starting structure didn't settle, or rearranged the whole cell, and is left out.", "These further numbers aren't settled. A state at a charge of +2 isn't counted, since the whole cell rearranged. If it is counted, then by r²SCAN+rVV10's own states, at +2, +1 and 0, (+2/0) lies 2.07 eV above the valence-band top."], "on_the_method": {"known_error": "This sort of defect wasn't checked systematically, but donors' levels deeper than 0.1 eV were 0.4 eV from measured ones on average, and anion vacancies' 0.6 eV; formation energies were 0.5 eV off for Schottky and Frenkel pairs, nearly all in halides, and a like calculation of neutral oxygen vacancies was 0.8 eV off."}}, "run_times": {"this_property": ["Our DFT code, r²SCAN single point, 2 runs (74 atoms): 9 s (18 k-points) and 24 s (60 k-points) on 16 vCPUs (AMD EPYC).", "Our DFT code, r²SCAN single point with band energies, 3 runs (74 atoms): from 19 s (36 k-points, bands at 4 k-points) to 49 s (18 k-points, bands at 69 k-points) on 16 vCPUs (AMD EPYC), summing to 99 s.", "Our DFT code, HSE06 single point with band energies (74 atoms, 8 k-points, bands at 2 k-points): 6.3 min on 32 vCPUs (Intel Xeon).", "Our DFT code, r²SCAN DFPT Γ-point phonons, permittivity and Born charges with their ground state (74 atoms, 18 k-points, further k-points of its own for the field's response): 4.2 min on 16 vCPUs (AMD EPYC).", "pydefect, finite-size charge corrections, 17 runs: 2 to 3 s each on 4 vCPUs, summing to 44 s.", "Its runs, timed or not, include those on the perfect crystal, and any on an element, but not those behind its hull of competing phases."]}}